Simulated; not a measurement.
{"step": "H2O* + I* → HI* + OH*", "face": "CoAl(110)", "about": "Part of a network of reactions for the thermal atomic layer deposition of CoAl on itself. The slab was cut from the crystal at rev-vdW-DF2's lattice (a = 2.839 Å), and is 6.2 Å thick, with its lowest 50% of atoms held and Al and Co outermost. It's the face that NiAl and RhAl have lowest in rev-vdW-DF2, and its surface energy is 5% above that of CoAl's own lowest, (210), at the middle of the film's range of chemical potentials. In rev-vdW-DF2's tests of this slab with Cl, CO and an adatom, a finer k-mesh than the energies' moved an energy of adsorption by up to 0.02 eV (0.8%), a wider cell (where the site was the same) by 0.006 eV (0.3%), and more held layers by 0.04 eV (1.9%), where the percentages are of those energies' mean size. The clean slab has no moment in rev-vdW-DF2, but r²SCAN+rVV10 has a magnetic state that is 41 meV an atom lower, which isn't used.", "method": "Plane-wave PAW DFT in our DFT code. rev-vdW-DF2 made the structures and vibrations, from starts that learned potentials proposed, and r²SCAN+rVV10, optB88-vdW and RPBE are single points on those structures. optB88-vdW is close kin to rev-vdW-DF2, so their agreement shows little, and RPBE has no dispersion, so it binds large fragments too weakly. A star marks what is adsorbed. Each fragment is alone in its cell on a clean face, where a film that grows is crowded and rough. Energies are electronic, with no zero-point energy unless they say so. The slab is Al32Co32, with its lowest 32 atoms held, in a cell of 0.91 nm² by 22.5 Å, with a dipole correction. Its k-mesh is 2×2 shifted for structures and 3×3 shifted for energies, which are extrapolated from a Gaussian smearing of 0.2 eV. Each energy had a search for lower electronic states. rev-vdW-DF2's also tested for a magnet, and the other methods have spin only where it found one. Wavenumbers are with the slab held still, so by the reduced mass the stretch of a bond to one of its atoms is too low, by up to about half where that atom is much the lighter. Reactants and products are each at their lowest found, and apart, from runs that aren't among those timed here. Atoms count as bonded within 1.22 times the sum of their covalent radii plus 0.1 Å, and hollows of different stacking aren't told apart.", "search": "The learned potential PET-MAD began 18 scans and 40 guesses with the bonds half made, and refined the lowest, which it also tried at 24 other places. Another learned potential climbed from 32 copies of the lowest tops. DFT tried 3 of the lowest paths, and a lower one may exist. Moves between sites and conformers are taken to be faster than the step. One calculator jumped between all these structures, which is the likely cause of any warning on its trajectory's energy.", "known_errors": ["Against 15 barriers of small molecules on Ru, Rh, Ir and NiAl, derived from measurements (three are those of functionals that match molecular beams, one of them RPBE), the mean absolute error was 0.41 eV (46% of the mean size) in rev-vdW-DF2, 0.50 (55%) in r²SCAN+rVV10, 0.35 (39%) in optB88-vdW and 0.16 (18%) in RPBE. On average rev-vdW-DF2 put the 7 from the gas 0.56 eV (77%) too low, the 5 splittings on the surface 0.29 eV (31%) too low and the 3 recombinations 0.28 eV (22%) too high. In rev-vdW-DF2, 29 differences between them of over 0.2 eV (0.87 on average) were 58% off, and 86% had the right sign. So rev-vdW-DF2 missed our pass mark (0.2 eV and 25%, with differences under 50% off and 85% right in sign). RPBE met it. Trends between faces are barely tested. No measured case had a halogen, a precursor or a large ligand, or was on Mo or a silicide.", "A random 162 steps were searched again on PET-MAD alone, about three times as hard and from another seed. In rev-vdW-DF2 its top was over 0.1 eV lower (about 14% of a typical barrier) in 24, and that much higher in 11. Only 10 of the lower ones were converged saddles that lead to the products, and those were at most 0.5 eV lower.", "As a test of the program alone, VASP made r²SCAN+rVV10 single points on the same structures for 1099 steps of smaller fragments without spin. Its barriers differed from our DFT code's by a mean 0.004 eV (0.6% of their mean size), and by at most 0.03."], "outcome": "The top is a saddle that was converged on DFT's forces, with a negative curvature along its mode. DFT relaxations from its two sides gave the structures before and after it. Those could stop at 0.05 eV/Å, so either may be a shelf and no true minimum.", "top_above_the_reactants_eV": {"rev-vdW-DF2": 1.38, "r²SCAN+rVV10": 1.4, "optB88-vdW": 1.33, "RPBE": 1.55, "range": "0.22 eV, 16% of their mean size (0.07 eV without RPBE)"}, "reaction_energy_eV": {"rev-vdW-DF2": 1.1, "r²SCAN+rVV10": 1.02, "optB88-vdW": 1.06, "RPBE": 1.33, "range": "0.31 eV, 27% of their mean size (0.08 eV without RPBE)", "signs": "agree"}, "rates": {"about": "By transition-state theory, at kT/h over the highest in free energy of the top and the two sides, with no tunnelling, diffusion or count of equivalent paths. Where two fragments meet, a constant is per site, and is to be multiplied by both coverages. The adsorbate's atoms vibrate harmonically on a rigid slab, with imaginary modes and those under 50 cm⁻¹ raised to that, which understates the entropy of what is loosely bound.", "°C": [200, 300, 400], "forward": {"rev-vdW-DF2_zero_point_change_to_the_top_eV": -0.14, "rev-vdW-DF2_prefactor_over_the_top_at_300_°C_per_s": "5.4e+11", "log10_rate_constant_per_s": {"rev-vdW-DF2": [-1.4, 0.9, 2.5], "r²SCAN+rVV10": [-1.6, 0.7, 2.3], "optB88-vdW": [-0.9, 1.3, 2.9], "RPBE": [-3.2, -0.6, 1.2], "range": [2.3, 1.9, 1.7], "range_without_RPBE": [0.7, 0.6, 0.6]}}, "backward": {"rev-vdW-DF2_zero_point_change_to_the_top_eV": -0.03, "rev-vdW-DF2_prefactor_over_the_top_at_300_°C_per_s": "3.5e+12", "log10_rate_constant_per_s": {"rev-vdW-DF2": [9.9, 10.4, 10.7], "r²SCAN+rVV10": [8.8, 9.5, 9.9], "optB88-vdW": [9.9, 10.4, 10.7], "RPBE": [10.5, 10.9, 11.1], "range": [1.7, 1.4, 1.2], "range_without_RPBE": [1.1, 0.9, 0.8]}}}, "in_rev-vdW-DF2": {"apart": {"H2O*": "O to 1 Al", "I*": "I to 2 Al and 2 Co", "HI*": "I to 1 Co", "OH*": "O to 1 Al and 2 Co"}, "along_the_path": {"before": {"eV_against_the_top_on_the_structures_mesh": -1.41, "parting_O1–H2_Å": 0.99, "forming_H2–I4_Å": 2.74, "bonded": "O to 1 Al; I to 2 Al and 2 Co"}, "top": {"eV_against_the_top_on_the_structures_mesh": 0.0, "parting_O1–H2_Å": 1.69, "forming_H2–I4_Å": 1.73, "bonded": "O to 1 Al; I to 1 Co"}, "after": {"eV_against_the_top_on_the_structures_mesh": -0.12, "parting_O1–H2_Å": 3.39, "forming_H2–I4_Å": 1.68, "bonded": "O to 1 Al and 1 Co; I to 1 Co"}}, "at_the_top": {"bonds_to_the_slab_Å": {"O1–Al(s)": [1.89], "I4–Co(s)": [2.6]}, "own_bonds_Å": {"O1–H3": 0.98, "H2–I4": 1.73}, "bader_charge_e": -0.65, "bader_charges_e": {"O1": -1.28, "H2": 0.12, "H3": 0.54, "I4": -0.03}, "work_function_eV": {"clean": 5.0, "with_it": 4.46}, "d_band_centre_of_the_bonded_atoms_when_clean_eV": -0.72, "largest_move_of_a_slab_atom_Å": 0.12, "wavenumbers_cm-1": "310i 28 57 95 139 376 472 577 648 774 1385 3513", "structure_Å": "O1 0.00 0.00 1.56; H2 0.75 -1.23 2.45; H3 -0.91 -0.12 1.91; I4 1.28 -2.88 2.49; Al(s) 0.34 -0.91 -0.06; Co(s) 1.18 -3.22 -0.08"}}, "run_times": ["a search for a fragment's poses with the learned potential PET-MAD (67 atoms): 130 s on 16 vCPUs (AMD EPYC).", "a search for a step's saddles with the learned potential PET-MAD (68 atoms): 1,567 s on 16 vCPUs (AMD EPYC).", "rev-vdW-DF2 search for a saddle and its ends in our DFT code, with the learned potential PET-MAD choosing the steps, 2 runs (68 atoms): 85 to 798 s each on 16 vCPUs (AMD EPYC).", "rev-vdW-DF2 relaxation of a slab in our DFT code (64 atoms): 17 s on 16 vCPUs (AMD EPYC).", "rev-vdW-DF2 single point on a slab in our DFT code, with a search for lower electronic states, 3 runs (64 to 68 atoms): 11 to 390 s each on 16 vCPUs (AMD EPYC).", "r²SCAN+rVV10 single point on a slab in our DFT code, with a search for lower electronic states, 2 runs (64 to 68 atoms): 62 to 125 s each on 16 vCPUs (AMD EPYC).", "optB88-vdW single point on a slab in our DFT code, with a search for lower electronic states, 2 runs (64 to 68 atoms): 23 to 40 s each on 16 vCPUs (AMD EPYC, Intel Xeon).", "RPBE single point on a slab in our DFT code, with a search for lower electronic states, 2 runs (64 to 68 atoms): 15 to 39 s each on 16 vCPUs (AMD EPYC).", "searches for saddles and their ends with a learned potential, and not DFT (68 atoms): 23 s on one shared H100.", "rev-vdW-DF2 force constants of an adsorbate by finite differences in our DFT code (68 atoms): 273 s on 16 vCPUs (AMD EPYC)."]}